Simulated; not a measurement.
{"formula": "La2Cr3Si4", "space_group": "P2_1/c", "property": "altermagnetism and spin splitting", "method": {"name": "r²SCAN", "program": "dft", "known_error": "Its classing of a given order agreed with a second analysis for all 137 antiferromagnets in our tests, so it is as sure as the calculated order and structure."}, "notes": ["These values belong to the calculated collinear order, which may well not be the real one, and another order would have others.", "The remaining notes are on the crystal's structure and ground state.", "r²SCAN puts the magnetic metals Cr, Fe and Co too low in energy beside many of their compounds, so one that has been made can seem unstable, most of all where that element is among its competing phases.", "r²SCAN can give a metal moments that are too large, or that the real one lacks, and can choose the wrong order.", "r²SCAN's large moments on Cr made several metals' volumes over 5% too large in our tests."], "caution": "The crystal's structure or ground state is in some doubt; see the notes after the results.", "structure": {"cell": {"a": 7.992, "b": 6.467, "c": 8.07, "beta": 118.86}, "sites": [["La", "4e", 0.329, 0.1895, 0.4795], ["Cr", "2a", 0, 0, 0], ["Cr", "4e", 0.1723, 0.6709, 0.2636], ["Si", "4e", -0.004, 0.644, 0.9036], ["Si", "4e", 0.3358, 0.658, 0.6088]], "relaxed_in": "r²SCAN", "starting_structure": "a guess, made by putting other elements into a known structure and scaling its cell"}, "values": {"is_altermagnet": false, "largest_spin_moment_within_a_sphere_μB": 2.98, "best_other_order_less_best_altermagnet_meV_per_magnetic_atom": -110}, "ground_state": {"method": "r²SCAN", "program": "dft", "energy_above_hull_meV_per_atom": 209, "magnetic_order": "antiferromagnetic", "kind_of_order_is_decided_in_this_method": false}, "notes_on_the_results": {"notes": ["In the calculated order, spins are opposed in all of the Cr1–Cr2 pairs at 2.85 Å and in all at 3.05 Å. An element's sites are numbered as they come in the structure. The real crystal's pattern can be another.", "It isn't an altermagnet, since a translation takes one spin's atoms to the other's, which makes the two spins' bands the same at every k-point. Of the orders that were searched, the best altermagnet lies 110 meV per Cr higher. That compares the best order of each sort on the structure and k-points of the search's rougher runs, and so leaves out what each gains by relaxing.", "The remaining notes are on the crystal's structure and ground state.", "The crystal's relaxation moved far from the starting structure.", "The magnetic order is undecided, since the lowest states are too close to rank with confidence."]}}